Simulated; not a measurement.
{"formula": "Sc5Rh6Al", "space_group": "Immm", "property": "orbital make-up of the electronic states", "method": {"name": "r²SCAN, with Löwdin's projections of the states", "program": "our DFT code", "known_error": "In our tests on 61 crystals, our DFT code and VASP agreed within 0.05 eV on a centre and 1 point on a share nine times in ten, but another choice of orbitals often changes a share by 10 to 60% of itself, and typically moves a centre by 0.1 eV, or by 0.3 for an early metal's d and 0.7 for a metal's p."}, "notes": ["Our DFT code projects the states on free atoms' orbitals, made orthogonal by Löwdin's method, and our own script averages over energy, so counts and shares are approximate.", "A shell's centre is the mean energy of the middle 80% of its filled states, over all its element's atoms, and its marks are the means around their 10% and 90% points. Its count includes its share of the bonds, so a formally empty shell has one too.", "Energies are from the Fermi level, and states are counted down to −12 eV, or −17 for Sc 3d and Al 3p. A shell may have gaps between its marks, so its centre is a mean and needn't be a level. Weight in a distant band can pull a mark far out, and the centre too.", "Densities of states are of both spins, and are converged to about 5%, except beside narrow peaks and in dips. Those at the Fermi level are averaged over about 0.1 eV, so beside a steep edge they take in its tail.", "The rest of the states lies in shells that aren't named, such as most elements' outer s, or in no orbital, as between the atoms. Most metals' empty p shells aren't projected on, so their neighbours' counts and shares take in part of that weight.", "The d shell of Sc is wide enough to take in part of the neighbours' states, so its weight in the filled states and at the Fermi level can be too high."], "structure": {"cell": {"a": 4.478, "b": 6.362, "c": 13.429}, "sites": [["Sc", "2a", 0, 0, 0], ["Sc", "4i", 0, 0, 0.339], ["Sc", "4j", 0.5, 0, 0.1683], ["Rh", "4h", 0, 0.2467, 0.5], ["Rh", "8l", 0, 0.2528, 0.1643], ["Al", "2d", 0.5, 0, 0.5]], "relaxed_in": "r²SCAN", "starting_structure": "a calculated one from the Alexandria database"}, "values": {"filled_shells": {"Sc 3d": {"electrons_per_atom": 1.8, "centre_eV": -2.84, "lower_mark_eV": -4.4, "upper_mark_eV": -0.8}, "Rh 4d": {"electrons_per_atom": 8.4, "centre_eV": -3.0, "lower_mark_eV": -4.3, "upper_mark_eV": -1.8}, "Al 3p": {"electrons_per_atom": 2.3, "centre_eV": -3.58, "lower_mark_eV": -5.2, "upper_mark_eV": -0.8}}, "states_at_the_fermi_level_per_eV_per_atom": 0.21, "mean_states_per_eV_per_atom_in_ranges_from_the_fermi_level": {"−1.5 to 0 eV": 0.35, "−0.3 to 0 eV": 0.21, "0 to 0.3 eV": 0.29, "0 to 1.5 eV": 0.67}, "shares_at_the_fermi_level_percent": {"Sc 3d": 34, "Rh 4d": 34, "Al 3p": 10, "the rest": 22}, "states_at_the_fermi_level_per_eV_per_atom_of_its_element": {"Sc 3d": 0.17, "Rh 4d": 0.14, "Al 3p": 0.26}}, "ground_state": {"method": "r²SCAN", "program": "our DFT code", "energy_above_hull_meV_per_atom": 18, "magnetic_order": "none"}, "notes_on_the_results": {"notes": ["Within 1.5 eV of the Fermi level the density of states, per eV and atom and averaged over about 0.1 eV, is highest (1.12) at the upper end of that range. Within 1.5 eV of the Fermi level it is lowest (0.20) at −0.10 eV."]}, "run_times": {"this_property": ["Our DFT code, r²SCAN single point with density of states (12 atoms, 9×9×9 k-mesh, 16×16×16 k-mesh for the density of states): 64 s on 16 vCPUs (AMD EPYC)."]}}